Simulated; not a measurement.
{"molecule": "WCl5(NiPr2)", "what": "The cross section and rate for the ionisation of pentachloro(diisopropylamido)tungsten by electrons, with its polarisability, in the gas", "formula": "C6H14Cl5NW", "ligands": {"NiPr2": "diisopropylamido"}, "about": "Each species is calculated as one molecule in vacuum, in its lowest form found. Molecules are chosen to fill series, and some have never been made.", "series": ["The ions of WCl5X, in the gas"], "method": {"structure": "The lowest form found of the neutral, a singlet, from starts that the learned potential OrbMol-v2 proposed. It was relaxed in ωB97X-D3(BJ), in PySCF.", "cross_section": "The binary-encounter-Bethe (BEB) model of Kim and Rudd (Phys. Rev. A 50, 3954), a formula with no fitted constant, on the binding and kinetic energies of Hartree–Fock orbitals from PySCF 2.15.1. Those are in def2-TZVP. The level with the largest share (96%) of the orbital that ωB97X-D3(BJ)'s ion lacks is moved to ωB97M-V's vertical ionisation energy, as is any that lies above that, and the others keep Hartree–Fock's energies, which are often too deep. The rates depend strongly on those levels, so they're rougher than the peak. It's the total over all the ions that a collision gives, but leaves out excitation followed by autoionisation. Orbitals of like energies are listed together. Atoms beyond Ne have that basis uncontracted, and SBKJC core potentials, after Huo and Kim (Chem. Phys. Lett. 319, 576). Ionisation from those cores is left out.", "on_G₀W₀'s_levels": "The same sum, on ωB97X-D3(BJ)'s orbitals in that basis, with their binding energies from PySCF's G₀W₀ (density-fitted, by analytic continuation), and with no level moved. Each estimates a band of the photoelectron spectrum, without spin–orbit coupling, though beyond about 20 eV a real band often breaks up into satellites. Levels that DFT puts deeper than 40 eV only keep DFT's energies, and are marked so. A level's make-up is Löwdin's, in the free atoms' orbitals.", "dipole_and_polarisability": "ωB97M-V without its VV10 term, in PySCF, with all electrons in x2c-TZVPPall and diffuse functions. The polarisability is the electronic part alone, from the dipole in small static fields."}, "checks_against_measurements": ["On 1 measured peak cross section of a transition metal's compound, BEB on Hartree–Fock's levels is off by 0.30 Å² (2.0%), but that is too few to judge. BEB on G₀W₀'s levels is off by 9.7%.", "The rates, and the cross sections away from the peak, aren't checked.", "On 23 measured first photoelectron bands of transition metals' compounds (mostly closed shells), G₀W₀ is off by a mean of 0.25 eV (2.6%) and at most 0.7 eV, which passes the limit of 5% that was set beforehand. Their deeper levels aren't checked.", "On 16 measured polarisabilities (of hydrides, halides, three metallocenes and OsO4), ωB97M-V is off by a mean of 0.31 Å³ (3.6%), which passes the limit of 6% that was set beforehand, as do its trends. It had no case like this one, so this counts as unchecked."], "vertical_ionisation_energy_eV": {"ωB97M-V": 9.43, "PBE0-D3(BJ)": 9.16, "r²SCAN-D4": 8.98, "B2GP-PLYP-D3(BJ)": 9.45}, "Hartree–Fock_orbitals_[binding_eV,kinetic_eV,electrons]": [[10.8, 40.0, 2, "moved to the ionisation energy"], [11.4, 25.8, 4], [11.7, 26.1, 2], [12.2, 30.8, 2], [12.3, 25.6, 4], [12.6, 24.5, 2], [13.1, 31.7, 4], [13.9, 27.8, 4], [14.0, 33.8, 2], [14.6, 25.6, 6], [14.8, 27.9, 4], [15.2, 29.0, 2], [15.4, 24.8, 2], [15.8, 27.7, 6], [16.3, 28.5, 2], [16.5, 24.7, 2], [17.1, 28.2, 4], [17.6, 28.2, 2], [17.9, 31.6, 2], [19.8, 31.7, 2], [21.4, 35.9, 2], [23.5, 36.0, 2], [25.9, 36.1, 2], [26.5, 34.0, 2], [28.1, 38.1, 2], [29.2, 17.8, 6], [29.7, 15.9, 2], [29.9, 33.0, 2], [30.4, 14.4, 2], [34.1, 45.8, 2], [59.1, 50.6, 6], [99.9, 37.2, 2], [306.5, 435.9, 12], [425.7, 602.0, 2]], "BEB_cross_section_Å²": {"10 eV": 0.0736, "12 eV": 0.498, "15 eV": 3.32, "20 eV": 11.3, "30 eV": 23.1, "50 eV": 33.3, "70 eV": 35.5, "100 eV": 34.6, "200 eV": 27.5, "500 eV": 16.1, "1000 eV": 9.71}, "its_peak": {"eV": 76, "Å²": 35.6}, "BEB_rate_coefficient_for_Maxwellian_electrons_m³_per_s": {"kT = 2 eV": {"value": 5.2e-16, "with_the_methods'_highest_and_lowest_ionisation_energies": [5.2e-16, 5.7e-16]}, "kT = 3 eV": {"value": 5.1e-15, "with_the_methods'_highest_and_lowest_ionisation_energies": [5.1e-15, 5.3e-15]}, "kT = 5 eV": {"value": 3.9e-14, "with_the_methods'_highest_and_lowest_ionisation_energies": [3.9e-14, 4e-14]}, "kT = 10 eV": {"value": 2.3e-13, "with_the_methods'_highest_and_lowest_ionisation_energies": [2.3e-13, 2.3e-13]}}, "on_G₀W₀'s_levels": {"G₀W₀_levels_[binding_eV,kinetic_eV,electrons,make-up]": [[9.8, 40.9, 2, "38% N 2p, 37% Cl 3p"], [10.3, 26.1, 4, "98% Cl 3p"], [10.6, 26.5, 2, "100% Cl 3p"], [11.0, 32.1, 2, "76% Cl 3p"], [11.2, 25.6, 6, "94% Cl 3p"], [11.9, 32.2, 4, "40% Cl 3p, 31% C 2p"], [12.6, 26.5, 2, "79% Cl 3p"], [12.6, 29.8, 2, "51% Cl 3p, 22% C 2p"], [12.9, 34.3, 2, "71% C 2p, 24% H 1s"], [13.3, 26.8, 6, "49% Cl 3p, 22% C 2p"], [13.3, 28.6, 2, "39% C 2p, 33% Cl 3p"], [13.8, 28.7, 4, "44% C 2p, 26% H 1s"], [14.0, 29.3, 2, "31% Cl 3p, 27% C 2p"], [14.2, 24.9, 2, "37% Cl 3p, 23% C 2p"], [14.3, 29.2, 2, "61% Cl 3p, 29% W 5d"], [14.6, 24.9, 2, "69% Cl 3p"], [14.7, 28.3, 4, "64% C 2p, 30% H 1s"], [15.6, 28.6, 4, "57% C 2p, 22% H 1s"], [16.0, 30.7, 4, "54% C 2p"], [17.4, 33.0, 2, "37% C 2p, 30% N 2p"], [19.0, 35.0, 2, "39% C 2p, 29% H 1s"], [20.6, 37.0, 2, "28% C 2s, 25% H 1s"], [22.8, 37.1, 2, "49% C 2s, 33% H 1s"], [23.2, 34.7, 2, "47% C 2s, 32% H 1s"], [24.1, 38.9, 2, "35% C 2s"], [24.3, 18.2, 6, "86% Cl 3s"], [24.6, 16.1, 2, "84% Cl 3s"], [25.1, 14.6, 2, "77% Cl 3s"], [25.6, 33.0, 2, "49% C 2s"], [28.5, 46.0, 2, "40% N 2s, 30% C 2s"], [52.8, 50.4, 6, "98% W 5p", "DFT's"], [88.8, 37.5, 2, "97% W 5s", "DFT's"], [280.5, 435.5, 12, "99% C 1s", "DFT's"], [394.2, 601.4, 2, "100% N 1s", "DFT's"]], "BEB_cross_section_Å²": {"10 eV": 0.0264, "12 eV": 1.31, "15 eV": 6.1, "20 eV": 16.1, "30 eV": 29.8, "50 eV": 40.4, "70 eV": 42.2, "100 eV": 40.6, "200 eV": 31.6, "500 eV": 18.3, "1000 eV": 11.0}, "its_peak": {"eV": 70, "Å²": 42.2}, "BEB_rate_coefficient_for_Maxwellian_electrons_m³_per_s": {"kT = 2 eV": 9.1e-16, "kT = 3 eV": 8.2e-15, "kT = 5 eV": 5.6e-14, "kT = 10 eV": 3e-13}, "agreement": "Its first level, at 9.77 eV, is 4% above ωB97M-V's vertical ionisation energy. Its peak is 19% above that on Hartree–Fock's levels, and its rate at kT = 3 eV is 60% above theirs."}, "in_ωB97M-V": {"dipole_moment_D": 6.49, "mean_polarisability_Å³": 31.5}, "atoms_in_ωB97X-D3(BJ)_Å": "W 0.000 0.000 0.000; Cl -2.146 0.333 -0.855; Cl -0.976 -1.126 1.748; Cl -0.216 1.975 1.169; Cl 0.111 -1.962 -1.206; Cl 0.789 1.157 -1.821; C 3.688 -1.843 0.161; C 2.903 -0.595 -0.234; C 3.810 0.614 -0.494; N 1.770 -0.275 0.690; C 2.024 -0.171 2.161; C 2.161 -1.543 2.832; C 3.164 0.776 2.526; H 4.330 -1.679 1.037; H 3.021 -2.695 0.352; H 4.343 -2.108 -0.684; H 2.418 -0.831 -1.185; H 4.579 0.737 0.278; H 4.321 0.463 -1.456; H 3.228 1.543 -0.569; H 1.114 0.283 2.563; H 1.913 -1.433 3.899; H 3.179 -1.946 2.766; H 1.460 -2.271 2.402; H 3.125 0.946 3.613; H 4.153 0.358 2.292; H 3.054 1.750 2.028", "run_times": ["ωB97X-D3(BJ) relaxations of a neutral species, with its vibrations, and its single points in four functionals and with spin–orbit coupling, and its ions at that structure, its Hartree–Fock orbitals and its dipole in small fields, in PySCF (27 atoms): 5,623 s on 16 vCPUs (AMD EPYC).", "ωB97X-D3(BJ) single points of a neutral and its cation, with the neutral's Hartree–Fock orbitals and G0W0 levels, in PySCF (27 atoms): 807 s on 32 vCPUs (AMD EPYC)."]}